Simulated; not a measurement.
{"formula": "Na3PaI2Cl6", "space_group": "C2/m", "property": "effective masses", "method": {"name": "r²SCAN+rVV10 without spin–orbit coupling or phonons, as the bare bands' conductivity masses, averaged over each edge's carriers at 300 K", "program": "The DFT code and BoltzTraP2 26.3.1"}, "notes": ["A carrier's mass is the harmonic mean over directions.", "The distance to the next band is the least at one k-point, among the states within 0.1 eV of the edge.", "A density-of-states mass gives the effective density of states at 300 K, and can lie under the conductivity mass where a band isn't parabolic.", "Values are capped at 50 mₑ. A heavier mass is only rough, and the interpolation's noise can make it far too light.", "In reality an actinide's 5f bands are much changed by spin–orbit coupling and by correlation, which are left out, so the figures for any edge that is made of them are only a rough guide.", "Coordinates of k are in the reciprocal axes of the conventional cell.", "The remaining notes are on the crystal's structure and ground state.", "Few compounds of Pa have been made, so a missing competing phase is likelier than usual.", "Where empty 5f levels set the gap, that in r²SCAN+rVV10 can be far narrower than a hybrid functional's, and we haven't tested it against measurement.", "With spin–orbit coupling a gap in r²SCAN+rVV10 is usually too narrow, so it needn't be nearer the real one than the gap without."], "caution": "Some of these results are doubtful; see the notes after them.", "structure": {"cell": {"a": 14.997, "b": 8.287, "c": 6.002, "beta": 88.33}, "sites": [["Na", "2a", 0, 0, 0], ["Na", "4f", 0.25, 0.25, 0.5], ["Pa", "2d", 0, 0.5, 0.5], ["I", "4i", 0.1791, 0, 0.1979], ["Cl", "4i", 0.3561, 0, 0.7376], ["Cl", "8j", 0.07, 0.2806, 0.7398]], "relaxed_in": "r²SCAN+rVV10", "starting_structure": "a calculated one from the Alexandria database"}, "values": {"electron_mass_mₑ": "over 50", "electron_masses_by_direction_mₑ": {"along c": "over 50", "normal to the bc plane": "over 50", "along b": "over 50"}, "electron_density_of_states_mass_mₑ": 25, "effective_density_of_conduction_states_at_300_K_per_cm3": 3.2e+21, "conduction_bottom_at": "zone-boundary point k = (0, 0, 0.5)", "distance_to_the_next_conduction_band_eV": 0.25, "hole_mass_mₑ": 15, "hole_masses_by_direction_mₑ": {"at 17° from the normal to the bc plane": 9.3, "along b": 17, "at 17° from c": 30}, "hole_density_of_states_mass_mₑ": 10, "effective_density_of_valence_states_at_300_K_per_cm3": 8.2e+20, "valence_top_at": "Γ", "distance_to_the_next_valence_band_eV": 0.0}, "ground_state": {"method": "r²SCAN+rVV10", "program": "dft", "energy_above_hull_meV_per_atom": 55, "magnetic_order": "none"}, "notes_on_the_results": {"notes": ["Electrons, whose edge lies at the zone-boundary point k = (0, 0, 0.5): 130 mₑ along c, 1400 normal to the bc plane and 2800 along b, with a harmonic mean of 350. Their density-of-states mass, with all bands and valleys, is 25.4 mₑ. At the edge's own wavevector, the next band lies 0.32 eV higher. Among the states within 0.1 eV of the edge, that vertical distance falls to about 0.25 eV."], "on_the_method": {"known_error": "We have no test on bands as narrow as its electrons' and holes', whose masses depend strongly on the functional, and whose real carriers often hop as small polarons."}}, "run_times": {"this_property": ["r²SCAN+rVV10 single point with band energies, 4 runs (12 atoms, 24 k-points): from 7 s (bands at 48 k-points) to 29 s (bands at 320 k-points) on 16 vCPUs (Intel Xeon), summing to 78 s.", "BoltzTraP2, band interpolation and Boltzmann transport (12 atoms, 8 bands, 301 irreducible k-points): 3 s on 4 vCPUs (Intel Xeon).", "Together these used 21 vCPU-minutes."]}}